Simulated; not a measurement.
{"formula": "LaAl4Cm3O12", "space_group": "R32", "property": "refractive index and optical absorption", "method": {"name": "r²SCAN by independent particles, moved to HSE06's gap, without excitons, local fields, phonons or spin–orbit coupling", "program": "dft", "known_error": "We have no test on magnets, and in our tests on 54 other crystals with direct gaps over 1.2 eV, it missed the refractive index measured below the gap by 3% on average."}, "notes": ["Spin–orbit coupling, which is left out, narrows the band gap by an estimated 0.61 eV, and may move the onsets by as much.", "The onsets share the error of HSE06's gap. We have no test on such magnets, and in our tests on four magnetic dioxides of actinides HSE06 missed the measured gap by 0.3 eV on average.", "Coordinates of k are in the reciprocal axes of the conventional cell.", "The remaining notes are on the crystal's structure and ground state.", "Nearly all the compounds of Cm from which the hull is built are copies of like elements' compounds, so a missing competing phase is likelier than usual.", "The gap in r²SCAN is typically 20 to 30% too narrow, by our tests.", "With spin–orbit coupling a gap in r²SCAN is usually too narrow, so it needn't be nearer the real one than the gap without.", "r²SCAN can choose the wrong magnetic order, or give one to a crystal that really has none."], "caution": "The crystal's structure or ground state is in some doubt; see the notes after the results.", "structure": {"cell": {"a": 5.342, "c": 25.882}, "sites": [["La", "3a", 0, 0, 0], ["Al", "6c", 0, 0, 0.1253], ["Al", "6c", 0, 0, 0.3753], ["Cm", "3b", 0, 0, 0.5], ["Cm", "6c", 0, 0, 0.2496], ["O", "9d", 0.4581, 0, 0], ["O", "9e", 0.4455, 0, 0.5], ["O", "18f", 0.0013, 0.5542, 0.2494]], "relaxed_in": "r²SCAN", "starting_structure": "a guess, made by putting other elements into another crystal's structure, with its cell estimated from like compounds, by learned potentials and a fit to DFT's volumes"}, "values": {"refractive_index_at_long_wavelengths": 2.01, "electronic_permittivity": 4.05, "refractive_index_at_589_nm": 2.04, "refractive_index_at_589_nm_by_polarisation": {"across c": 2.05, "along c": 2.02}, "birefringence_at_long_wavelengths": 0.023, "birefringence_at_589_nm": 0.024, "abbe_number": 54, "onset_of_direct_absorption_at_1_per_μm_eV": 5.91, "onset_above_band_gap_eV": 0.16, "onset_of_direct_absorption_at_10_per_μm_eV": 6.03, "direct_absorption_at_589_nm_per_μm": 0, "efficiency_of_an_ideal_solar_cell_0.5_μm_thick_by_direct_absorption_percent": 0.0}, "ground_state": {"method": "r²SCAN", "program": "dft", "energy_above_hull_meV_per_atom": 3, "magnetic_order": "ferrimagnetic", "kind_of_order_is_decided_in_this_method": false}, "notes_on_the_results": {"notes": ["Every transition is moved up by 1.78 eV, which makes the least direct gap 5.78 eV, as in HSE06. The band gap in HSE06 is 5.75 eV, and without phonons nothing is absorbed between the two. The calculated cell is nearly 4 copies of a smaller one, whose bands it folds together, so the least direct gap here may be an indirect gap of that smaller cell.", "The transition across r²SCAN's least direct gap, at the zone-boundary point k = (0, 0, 1.5) in this cell's folded zone, is weak: its Kane energy 2|p|²/m is 0.10 eV, as a mean over polarisations (0.15 across c and 0.00 along c). That is summed over the 2 transitions within about 0.03 eV of the lowest. The first transition at that point whose mean Kane energy is 1 eV or more lies 1.44 eV higher.", "Some polarisation reaches 1 per μm at 5.83 eV, and at 5.92 eV all of them do, a spread of 0.09 eV. By axis, it is first reached at 5.83 eV across c and 5.92 eV along c.", "Up to 13 eV, the mean ε₂, smoothed by 0.1 eV, has peaks of 1.9 at 6.8 eV and 5.7 at 11.3 eV.", "In a magnet one shift for all transitions is crude, and those within an ion's own shell, which colour many such crystals, are missing. If p, d or f levels of Cm form a band edge, spin–orbit coupling mixes them, which can brighten a weak or forbidden transition, though not one that parity forbids, and can shrink the spread between polarisations. r²SCAN misplaces the f levels of La and Cm, so the transitions from or to them are unreliable.", "The remaining notes are on the crystal's structure and ground state.", "The magnetic order is undecided, since the lowest states are too close to rank with confidence."]}, "run_times": {"this_property": ["HSE06 single point with band energies (20 atoms, 36 k-points, bands at 3 k-points, spin-polarised): 2.8 min on 16 vCPUs (Intel Xeon).", "r²SCAN single point with independent-particle optics, 2 runs (20 atoms, 196 k-points, spin-polarised): 46 s (1 k-point for the optics, 80 empty bands) and 12 min (99 empty bands, k·p interpolation between the k-points) on 16 vCPUs (Intel Xeon).", "Together these used 4.2 vCPU-hours."]}}